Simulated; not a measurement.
{"defect": "interstitial H", "place": "7.5 Å from the electrode's outer plane at interface 1, in the amorphous HfO₂", "stack": "amorphous HfO₂ between Ru(0001) electrodes", "series": ["Interstitial H, in a stack of amorphous HfO₂ between Ru(0001) electrodes, by its depth", "Interstitials in the middle of the oxide, in a stack of amorphous HfO₂ between Ru(0001) electrodes, by the element", "Interstitial H in the middle of the oxide, for amorphous HfO₂ between electrodes, by the electrode"], "model": "The clean cell has 204 atoms and an area of 95 Å², with sides of 9.8 and 9.8 Å. It repeats the electrode and the oxide with no vacuum, so it's a shorted capacitor with two interfaces, whose outer planes of metal are 19.0 Å apart. The electrode is 5 atomic planes of hcp Ru(0001). It has r²SCAN's lattice. The oxide has its exact formula, with no further oxygen for the electrode. So thin a glass lies partly in layers along the electrodes. The learned potential PET-MAD melted the oxide and cooled it over 19 ps to its bulk's density, with springs that kept the electrode whole and the layers from mixing. r²SCAN took the lowest of 2 such stacks, tried 14 local disturbances on it (none of the last round lowered it by over 0.06 eV), and relaxed its atoms and period. It is one model, and a real interface has many structures. A barrier comes from a straight line through the oxide's inner potentials, extended towards the metal, though in a glass they can bend. ", "method": "Plane-wave PAW DFT, with waves that fade out about a cutoff of 510 eV and end at 561, a shifted 2×2×1 k-mesh and 0.2 eV of Gaussian smearing, extrapolated to none. The meta-GGA r²SCAN and the screened hybrid HSE06 each relaxed all the atoms, and the meta-GGA LAK is a single point on r²SCAN's structures. Each functional's last run had a search for lower electronic states, and a free spin unless a note says otherwise. A hybrid gives the oxide the widest gap of these, and is the least suited to the metal. The learned potential PET-MAD relaxed 38 starts at this site. r²SCAN relaxed 4 of the resulting forms, and then the lowest with its ions moved as for a higher and a lower charge. HSE06 began from r²SCAN's lowest, from any near rival of another charge, and with those moves if a level lay near the Fermi level. Before r²SCAN's lowest form was chosen, another learned potential relaxed 64 distortions of the best so far, and r²SCAN relaxed 2 of the new forms that it gave. The lattice is the clean stack's. Every formation energy includes r²SCAN's step to a 4×4×1 mesh, which is −0.06 eV. The oxide's band edges are its bulk's in the same functional, lined up by the potential at its inner atoms. A glass's lie in the tails of its bands. The cell is neutral, so any charge on the defect comes from the electrodes, whose Fermi level sets it. Every value is for this cell's 10.5 × 10¹³ defects per cm², with no correction to a lone defect. Inside the oxide that density favours smaller charges, lowers a positive defect's levels and raises a negative one's. No value has vibrations or temperature.", "known_errors": "Against 10 measured barriers for electrons, in stacks with stoichiometric interfaces, HSE06 was 1.34 eV off on average (42% of their size), mostly too low. That failed our check, as it did no better between like cases than predicting no change. Against 8 measured barriers for electrons, in stacks with oxidised interfaces, HSE06 was 0.80 eV off on average (25% of their size), mostly too low. That failed our check, as it did no better between like cases than predicting no change. A defect's shift of the barrier had the measured sign in 9 of 9 cases in HSE06, as a median over sites, though 7 of those medians were under 0.1 eV. No formation energy or size of a shift was checked. Where this model's barriers differ from a real gate's, a defect inside the oxide can take another charge there, and its energy differs by about its charge times that. In r²SCAN, doubling the cell's area (at one k-point) lowered the formation energies of charged defects inside the oxide by 0.07 to 0.21 eV in HfO₂ (four cases, averaging 3.5% of their mean size) and by 0.4 to 0.5 eV in SiO₂ (three, 23%). It moved two in amorphous Al₂O₃ by −0.1 and +0.7 eV, the second of which had rebuilt the small cell's glass, and two at an interface by up to 0.06 eV. A harder search, from other random starts, agreed within 0.02 eV in 22 of 23 sampled cases, and lowered one O vacancy in a glass by 1.4 eV (23%). Both used only PET-MAD. Further starts from another learned potential lowered 5 of 50 cases by over 0.1 eV, by a median of 0.4 eV (19%) and up to 4.8, and the method says whether this case had those. No search annealed, so a lower form can still be missed, above all in a glass.", "notes": ["In HSE06 and r²SCAN the bonding also changed over 5 Å from the defect (Ru64–O114), which is particular to this model, and the bands' shifts include that dipole.", "With a free spin HSE06 makes a false magnet of this electrode (0.26 μB on its average atom), so its values here have no spin.", "In LAK the spins of far atoms differ from the clean stack's, which adds noise to that energy.", "Only places within 3 to 4 Å of one void were tried, and in a glass a search from 1 Å away has ended half an eV apart."], "conventions": "A formation energy exchanges atoms with H₂ molecules. Edges and peaks count from the Fermi level, and the near atoms' places from the defect, with z rising through the oxide from interface 1 to 2. The barrier runs from the Fermi level to the oxide's conduction edge, and HSE06's is for its own relaxed stack. The bands' shift fades towards a far electrode because the two are shorted. A peak is one in the density of Kohn–Sham states on the oxide's atoms near the defect, between −5 and +2.8 eV, and isn't a charge transition level. An orbital of both spins that lay wholly on those atoms would count as two states. The defect's charge state counts from the clean site, and is inferred from the count of electrons, the spin and the electrode's gain of Bader electrons, where those agree. Other charge states are given if they were found within 0.7 eV in r²SCAN, or 0.35 in HSE06. The electrode's gain is a tenth to four fifths of the charge, since the oxide's polarisation offsets part of it, and its outer layer can take part.", "inferred_charge_state": {"HSE06": "+1", "LAK": "+1", "r²SCAN": "+1"}, "electron_barrier_of_the_clean_interface_eV": {"HSE06": 2.27, "LAK": 1.93, "r²SCAN": 1.87}, "agreement_of_the_functionals": {"formation_energy": "the same sign in all, with a spread of 0.25 eV, or 31% of its mean size"}, "relaxed_structure": {"HSE06": {"bonds_angstrom": {"H205": {"O113": 0.98}}, "new_bonds_between_host_atoms_angstrom": {"Ru64–O114": 2.26, "O113–Hf160": 2.33, "Hf138–O143": 2.41}, "broken_bonds_angstrom": {"Hf98–O143": 3.69, "O113–Hf146": 3.7, "O143–Hf182": 3.77}, "largest_move_of_a_host_atom_angstrom": {"within 5 Å": 1.25, "beyond": 0.46}, "near_atoms_angstrom": {"H205": [0.0, 0.0, 0.0], "O113": [0.97, 0.14, -0.1], "O133": [-1.52, -0.66, -0.52], "O171": [0.15, -1.43, 1.89], "O199": [-0.39, 1.5, 1.81], "Hf94": [1.45, -0.13, -2.16], "O89": [-0.29, 1.23, -2.3], "Hf87": [-1.73, -1.83, 1.11], "Hf138": [1.78, 2.04, 0.78], "Hf160": [2.16, -1.5, 1.04], "Hf202": [-2.2, 0.98, -1.57], "O204": [0.51, -1.85, -2.28], "O145": [2.17, 0.41, 2.1], "Hf83": [0.29, 0.2, 3.18], "O143": [2.07, 1.99, -1.61], "O123": [-2.66, -0.2, 1.97], "O116": [3.04, -1.12, -0.73]}}, "r²SCAN": {"bonds_angstrom": {"H205": {"O113": 0.99}}, "new_bonds_between_host_atoms_angstrom": {"Ru64–O114": 2.34, "O113–Hf160": 2.33, "Hf138–O143": 2.4}, "broken_bonds_angstrom": {"Hf98–O143": 3.65, "O113–Hf146": 3.7}, "largest_move_of_a_host_atom_angstrom": {"within 5 Å": 1.28, "beyond": 0.39}}}, "other_minima_without_the_electronic_search": {"r²SCAN": [{"eV_higher": 0.18, "bonded_to": "one O"}, {"eV_higher": 0.89, "bonded_to": "one Hf and one O"}, {"eV_higher": 1.74, "bonded_to": "two Hf"}]}, "electrons": {"HSE06": {"oxide_edges_nearest_the_defect_in_the_clean_stack_eV": {"valence": -3.15, "conduction": 2.4}, "those_edges_as_the_layer_of_defects_shifts_them_eV": {"valence": -3.29, "conduction": 2.26}, "peaks_that_it_adds_in_that_gap": "none found", "bader_electrons_gained_by_the_electrode": 0.39, "bader_charges": {"H205": 0.64, "O113": -1.36}, "their_changes_from_the_clean_stack": {"O113": -0.01}, "shift_of_the_oxide's_bands_eV_by_distance_from_that_interface": {"4 Å": -0.22, "7 Å": -0.15, "11 Å": -0.06, "13 Å": -0.02, "15 Å": -0.01}}, "LAK": {"oxide_edges_nearest_the_defect_in_the_clean_stack_eV": {"valence": -2.54, "conduction": 2.04}, "those_edges_as_the_layer_of_defects_shifts_them_eV": {"valence": -2.65, "conduction": 1.93}, "peaks_that_it_adds_in_that_gap": "none found", "bader_electrons_gained_by_the_electrode": 0.42, "bader_charges": {"H205": 0.63, "O113": -1.36}, "their_changes_from_the_clean_stack": {"O113": 0.0}, "spin_on_the_near_atoms_muB": 0.0, "shift_of_the_oxide's_bands_eV_by_distance_from_that_interface": {"4 Å": -0.16, "7 Å": -0.13, "11 Å": -0.08, "13 Å": -0.03, "15 Å": -0.01}}, "r²SCAN": {"oxide_edges_nearest_the_defect_in_the_clean_stack_eV": {"valence": -2.47, "conduction": 1.98}, "those_edges_as_the_layer_of_defects_shifts_them_eV": {"valence": -2.57, "conduction": 1.87}, "peaks_that_it_adds_in_that_gap": "none found", "bader_electrons_gained_by_the_electrode": 0.39, "bader_charges": {"H205": 0.63, "O113": -1.35}, "their_changes_from_the_clean_stack": {"O113": -0.02}, "spin_on_the_near_atoms_muB": 0.0, "shift_of_the_oxide's_bands_eV_by_distance_from_that_interface": {"4 Å": -0.16, "7 Å": -0.12, "11 Å": -0.08, "13 Å": -0.03, "15 Å": -0.01}}}, "run_times": ["search of the defect's forms with the learned potential PET-MAD (205 atoms): 394 s on 16 vCPUs (AMD EPYC).", "relaxation with r²SCAN, 10 runs (204 to 205 atoms): 102 to 1,580 s each on 16 vCPUs (AMD EPYC, Intel Xeon).", "single point with r²SCAN, 4 runs (204 to 205 atoms): 483 to 1,579 s each on 16 vCPUs (AMD EPYC, Intel Xeon).", "relaxations with a learned potential, and not DFT (205 atoms): 11 s on one shared H100.", "single point with HSE06, 4 runs (204 to 205 atoms): 61 to 1,235 s each on one H200.", "relaxation with HSE06 (204 atoms): 37 s on one H100.", "relaxation with HSE06, 2 runs (204 to 205 atoms): 24 to 32 s each on one H200.", "single point with LAK, 2 runs (204 to 205 atoms): 3,603 to 6,884 s each on 16 vCPUs (AMD EPYC)."]}